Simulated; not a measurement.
{"material": "amorphous SiO₂/largely crystalline HfO₂ with an oxide layer of 75% Pa and 25% V", "family": "dipole layers between amorphous silica and largely crystalline hafnia", "design": {"dopant": "V", "codopant": "Pa", "share": 75}, "added_cations_1e14_per_cm2": {"Pa": 5.44, "V": 1.81}, "method": "Learned potentials made this structure. NEP89 quenched the two films, and PET-MAD relaxed them, and then, with every mass set to 25 u, melted the middle of the stack at 5000 K, held it at 3200 K for 4.5 ps, cooled it to 1400 K in 9 ps and then to 100 K, and relaxed it. r²SCAN at 500 eV (PAW, Γ point, dipole correction) then relaxed it for up to 12 steps, towards 0.12 eV/Å. Atoms tagged 0 stayed where the potentials put them, and those tagged 2 moved as one body. The undoped stacks' and crystalline oxides' values were calculated beforehand in the DFT code, with the same PAW files. A threshold shift is the vacuum step of a blank, which is the same stack with a layer of HfO₂, less this stack's.", "check_against_measurements": "This method missed its check: for six elements, differences between mean shifts were 0.32 V off, where 0.25 was allowed and predicting no change gives 0.44. That supports a large change's direction, and not its size. The other quantities are unchecked. No measured shift was compared for Pa. No measured shift was compared for V.", "limits": "There is no silicon channel, gate metal or fixed charge, and the layer was put at the interface by hand. The potentials have no explicit long-range electrostatics. PET-MAD's energies favour large dipoles more than r²SCAN's do, so it probably exaggerates differences between layers. The slab's free faces can set its gap. The melt's height is fixed by an assumed volume for each oxide, which the added thickness mostly repeats.", "note": "This is one small glass. Its step scatters from glass to glass by 0.6 to 1.2 V, depending on the layer, so only the mean of many is a prediction. A state's shares are as the DFT code divides it among the atoms, and another division would give other shares.", "zero_of_the_shifts": "The blank only adds HfO₂ to HfO₂, which should shift nothing, yet its vacuum step lies 0.26 ± 0.05 V from that of the stack with no layer, for an unknown cause. So the zero of these shifts is unsure by about that much, and those from the blank were mostly more negative than the measured ones.", "threshold_shift_of_all_cells_V": {"mean": -0.267, "standard_error": 0.06, "cells": 127, "mean_from_the_stack_with_no_layer": -0.001}, "r2SCAN": {"vacuum_step_hafnia_less_silica_eV": -1.631, "slab_gap_eV": 1.869, "highest_filled_state_shares": {"O": 0.9, "Si": 0.01, "Hf": 0.02, "V": 0.0, "Pa": 0.07}, "lowest_empty_state_shares": {"O": 0.22, "Si": 0.0, "Hf": 0.03, "V": 0.73, "Pa": 0.02}, "threshold_shift_V": 0.897, "largest_force_left_eV_per_angstrom": 0.118, "dopants": {"Pa": {"effective_coordination_number": 5.33, "oxygen_bond_angstrom": 2.177, "share_of_its_oxygens_on_Si": 0.37, "share_of_its_oxygens_on_Hf": 0.57}, "V": {"effective_coordination_number": 4.53, "oxygen_bond_angstrom": 1.767, "share_of_its_oxygens_on_Si": 0.2, "share_of_its_oxygens_on_Hf": 0.6}}, "Si_O_Si_bridges": 41, "oxygens_on_one_Si": 14, "O_O_bonds": 0}, "structure_from_the_learned_potentials": {"cell_angstrom": [10.5, 10.5, 30.0], "elements": "O O Si O O O O O O O Si O O O Si Si O O Si Si O O Si Si O O Si O Si Si O Si Si Si Si Si O Si Si O Si O Si O O O O O Si O O O O O O Si O O O O O O O Si O O Si O O O O O O Hf Hf Hf O O O Hf O O O O O Hf O O O Hf Hf Hf O O O Hf O O O O O Hf O O O O O O O Hf O O O O Hf O Hf O O Hf Hf O O O Hf O O O O O Hf O Hf Hf Hf Hf O Hf O O O Hf O Hf O V O O O O O O O Pa Pa Pa O Pa O O O Pa O O V O O O O O Pa O", "tags": "1010001011010010111101101000001110001111111110101111000010000010000101112211222121112211111212222121121221212212111112122111222222211112111222211111111111111111111111111111", "positions_angstrom": [[8.467, 9.026, 10.091], [10.096, 2.97, 6.175], [1.24, 9.676, 11.498], [10.276, 7.886, 8.298], [8.275, 9.634, 7.654], [0.673, 5.413, 7.416], [6.526, 7.787, 14.846], [6.567, 9.819, 5.51], [0.4, 6.026, 9.677], [1.001, 2.752, 15.468], [7.968, 6.648, 6.524], [8.853, 6.966, 13.83], [10.433, 0.871, 7.719], [6.603, 4.826, 8.516], [6.101, 6.894, 11.996], [10.237, 1.318, 6.164], [7.507, 5.522, 15.684], [3.581, 5.854, 15.043], [0.147, 1.395, 15.613], [2.002, 4.742, 11.294], [8.426, 7.992, 5.668], [1.493, 0.309, 12.656], [7.415, 6.496, 14.423], [3.906, 7.888, 8.074], [2.623, 8.889, 11.5], [9.047, 0.356, 5.54], [1.273, 0.52, 8.55], [5.052, 3.951, 6.694], [8.095, 9.594, 6.042], [8.754, 8.41, 8.606], [9.45, 1.386, 14.523], [3.447, 7.606, 11.083], [3.216, 2.465, 9.878], [2.573, 0.771, 6.01], [4.541, 2.48, 7.145], [5.128, 10.182, 6.175], [3.771, 1.685, 11.173], [8.246, 0.38, 14.089], [7.629, 9.6, 11.41], [6.433, 3.429, 10.909], [6.91, 4.757, 10.111], [2.523, 6.284, 11.066], [2.323, 0.122, 14.078], [2.955, 4.011, 10.21], [6.828, 1.205, 13.972], [2.347, 10.496, 7.446], [6.232, 3.226, 16.657], [4.578, 6.407, 7.925], [9.988, 4.654, 9.916], [2.376, 4.14, 12.758], [8.502, 5.002, 10.435], [0.49, 4.087, 11.059], [7.896, 7.128, 8.093], [5.435, 1.147, 6.857], [3.135, 2.264, 6.349], [9.962, 4.317, 7.137], [9.757, 5.384, 19.431], [4.354, 2.448, 8.751], [2.32, 7.533, 7.835], [6.473, 6.124, 6.166], [8.878, 5.3, 6.414], [1.109, 0.936, 5.33], [4.087, 8.139, 9.662], [0.96, 6.769, 8.31], [9.624, 3.639, 8.584], [4.681, 8.892, 7.06], [5.628, 5.337, 7.317], [1.865, 1.869, 9.215], [3.78, 10.468, 5.251], [6.972, 8.234, 11.971], [0.161, 8.607, 12.123], [0.951, 10.126, 9.924], [5.806, 5.74, 22.739], [7.061, 2.238, 24.32], [6.308, 5.185, 17.24], [6.071, 2.229, 20.623], [8.529, 5.742, 22.925], [5.807, 2.238, 22.738], [5.769, 0.489, 24.695], [3.185, 7.757, 19.101], [5.767, 7.495, 24.694], [4.554, 9.295, 19.169], [3.535, 0.632, 17.358], [2.215, 2.274, 19.148], [0.514, 3.99, 24.686], [9.645, 7.49, 23.213], [10.065, 0.805, 17.066], [9.944, 7.544, 21.013], [0.787, 6.151, 13.142], [3.371, 0.557, 19.436], [7.015, 8.929, 16.593], [7.063, 9.237, 24.32], [7.143, 0.445, 20.445], [3.281, 2.241, 22.934], [5.81, 9.235, 22.736], [9.644, 3.99, 23.212], [0.515, 0.49, 24.687], [9.899, 0.61, 20.993], [8.531, 9.239, 22.926], [4.621, 3.928, 21.091], [7.013, 0.487, 17.317], [4.393, 7.493, 23.224], [7.24, 8.85, 18.756], [8.211, 7.488, 24.743], [2.956, 3.99, 24.746], [4.703, 7.345, 20.836], [5.768, 3.992, 24.695], [1.935, 0.511, 20.953], [8.208, 3.99, 24.738], [1.806, 9.239, 24.32], [1.8, 4.093, 20.842], [0.514, 7.49, 24.687], [7.27, 7.371, 20.728], [3.379, 1.336, 14.339], [6.061, 5.717, 20.56], [9.782, 9.408, 19.098], [0.806, 2.246, 20.645], [0.557, 5.734, 22.73], [9.745, 3.723, 21.194], [1.807, 5.738, 24.319], [7.063, 5.74, 24.32], [2.016, 7.715, 20.794], [4.692, 0.555, 21.09], [5.173, 9.599, 16.016], [9.644, 0.491, 23.214], [3.279, 9.243, 22.934], [2.955, 0.491, 24.749], [3.28, 5.742, 22.933], [0.554, 2.238, 22.732], [8.21, 0.489, 24.742], [4.395, 0.491, 23.225], [1.943, 9.499, 18.949], [8.777, 7.389, 19.18], [0.687, 9.368, 20.634], [6.06, 9.087, 20.494], [4.396, 3.992, 23.223], [7.501, 5.608, 18.816], [3.38, 3.934, 19.434], [5.038, 5.062, 18.889], [0.556, 9.235, 22.732], [8.527, 2.239, 22.926], [1.808, 2.24, 24.318], [2.953, 7.49, 24.747], [0.96, 5.975, 20.524], [6.505, 0.265, 11.189], [8.767, 3.937, 19.779], [8.22, 9.76, 15.252], [9.89, 2.654, 19.11], [2.676, 7.945, 17.083], [6.119, 6.074, 10.627], [8.914, 7.905, 17.124], [2.548, 5.773, 19.15], [7.5, 2.661, 19.053], [2.914, 3.656, 14.682], [0.526, 8.686, 17.042], [5.069, 1.585, 16.595], [0.483, 7.272, 18.575], [4.184, 7.778, 15.367], [4.893, 3.335, 13.668], [1.185, 0.123, 15.3], [3.044, 9.183, 14.202], [8.576, 0.724, 18.762], [4.788, 2.175, 19.062], [3.608, 3.365, 16.612], [10.48, 7.463, 13.495], [5.5, 7.053, 17.075], [6.591, 5.88, 13.162], [4.564, 7.374, 12.246], [8.561, 10.226, 12.607], [0.592, 7.924, 15.082], [5.592, 1.966, 12.295], [7.28, 4.049, 20.943]]}, "structure_after_r2SCAN": {"cell_angstrom": [10.5, 10.5, 30.0], "elements": "O O Si O O O O O O O Si O O O Si Si O O Si Si O O Si Si O O Si O Si Si O Si Si Si Si Si O Si Si O Si O Si O O O O O Si O O O O O O Si O O O O O O O Si O O Si O O O O O O Hf Hf Hf O O O Hf O O O O O Hf O O O Hf Hf Hf O O O Hf O O O O O Hf O O O O O O O Hf O O O O Hf O Hf O O Hf Hf O O O Hf O O O O O Hf O Hf Hf Hf Hf O Hf O O O Hf O Hf O V O O O O O O O Pa Pa Pa O Pa O O O Pa O O V O O O O O Pa O", "tags": "1010001011010010111101101000001110001111111110101111000010000010000101112211222121112211111212222121121221212212111112122111222222211112111222211111111111111111111111111111", "positions_angstrom": [[8.48, 9.073, 10.061], [10.096, 2.97, 6.175], [1.272, 9.718, 11.382], [10.276, 7.886, 8.298], [8.275, 9.634, 7.654], [0.673, 5.413, 7.416], [6.753, 7.874, 14.588], [6.567, 9.819, 5.51], [0.444, 6.004, 9.697], [1.109, 2.889, 15.287], [7.968, 6.648, 6.524], [8.993, 6.923, 13.475], [10.433, 0.871, 7.719], [6.603, 4.826, 8.516], [6.153, 7.044, 11.88], [10.237, 1.318, 6.164], [7.734, 5.585, 15.415], [3.77, 5.995, 14.806], [0.229, 1.553, 15.381], [1.966, 4.86, 11.246], [8.426, 7.992, 5.668], [1.511, 0.419, 12.451], [7.582, 6.551, 14.17], [3.906, 7.888, 8.074], [2.667, 8.957, 11.428], [9.047, 0.356, 5.54], [1.273, 0.52, 8.55], [5.052, 3.951, 6.694], [8.095, 9.594, 6.042], [8.754, 8.41, 8.606], [9.517, 1.626, 14.296], [3.505, 7.682, 11.016], [3.18, 2.564, 9.836], [2.573, 0.771, 6.01], [4.541, 2.48, 7.145], [5.128, 10.182, 6.175], [3.805, 1.893, 11.178], [8.39, 0.519, 13.893], [7.649, 9.745, 11.306], [6.359, 3.61, 10.958], [6.922, 4.869, 10.093], [2.636, 6.353, 10.926], [2.384, 0.272, 13.843], [2.819, 4.104, 10.058], [6.894, 1.233, 13.889], [2.347, 10.496, 7.446], [6.335, 3.404, 16.381], [4.578, 6.407, 7.925], [9.998, 4.636, 9.922], [2.615, 4.23, 12.624], [8.514, 5.028, 10.432], [0.479, 4.072, 11.087], [7.896, 7.128, 8.093], [5.435, 1.147, 6.857], [3.135, 2.264, 6.349], [9.962, 4.317, 7.137], [9.902, 5.551, 18.964], [4.354, 2.448, 8.751], [2.32, 7.533, 7.835], [6.473, 6.124, 6.166], [8.878, 5.3, 6.414], [1.109, 0.936, 5.33], [4.168, 8.224, 9.628], [0.96, 6.769, 8.31], [9.624, 3.639, 8.584], [4.681, 8.892, 7.06], [5.628, 5.337, 7.317], [1.862, 1.84, 9.259], [3.78, 10.468, 5.251], [6.953, 8.425, 11.929], [0.2, 8.64, 11.987], [0.927, 10.066, 9.833], [5.906, 5.906, 22.272], [7.16, 2.404, 23.853], [6.412, 5.344, 16.88], [6.132, 2.413, 20.182], [8.629, 5.908, 22.458], [5.906, 2.404, 22.271], [5.868, 0.655, 24.228], [3.344, 7.897, 18.668], [5.867, 7.661, 24.227], [4.698, 9.449, 18.732], [3.754, 0.816, 16.89], [2.291, 2.382, 18.65], [0.614, 4.156, 24.219], [9.745, 7.656, 22.746], [10.19, 0.912, 16.804], [10.075, 7.696, 20.572], [0.932, 6.078, 12.744], [3.488, 0.72, 18.943], [7.201, 9.076, 16.286], [7.163, 9.403, 23.853], [7.237, 0.608, 20.087], [3.381, 2.407, 22.467], [5.909, 9.401, 22.27], [9.743, 4.156, 22.745], [0.614, 0.656, 24.22], [9.988, 0.778, 20.499], [8.63, 9.405, 22.459], [4.739, 4.078, 20.602], [7.17, 0.664, 16.924], [4.493, 7.659, 22.757], [7.434, 9.093, 18.398], [8.31, 7.654, 24.276], [3.055, 4.156, 24.279], [4.811, 7.516, 20.412], [5.867, 4.158, 24.228], [2.036, 0.672, 20.482], [8.308, 4.156, 24.272], [1.905, 9.405, 23.853], [1.927, 4.233, 20.301], [0.613, 7.656, 24.22], [7.373, 7.529, 20.282], [3.418, 1.489, 14.093], [6.147, 5.88, 20.152], [9.93, 9.528, 18.666], [0.927, 2.428, 20.164], [0.656, 5.9, 22.263], [9.878, 3.927, 20.731], [1.907, 5.904, 23.852], [7.162, 5.906, 23.853], [2.152, 7.876, 20.343], [4.78, 0.722, 20.626], [5.396, 9.763, 15.575], [9.744, 0.657, 22.747], [3.378, 9.409, 22.467], [3.054, 0.657, 24.282], [3.379, 5.908, 22.466], [0.653, 2.404, 22.265], [8.31, 0.655, 24.274], [4.494, 0.657, 22.758], [2.082, 9.648, 18.472], [8.915, 7.511, 18.806], [0.845, 9.512, 20.176], [6.17, 9.27, 20.078], [4.495, 4.158, 22.756], [7.635, 5.689, 18.436], [3.486, 4.065, 18.8], [5.136, 5.303, 18.48], [0.655, 9.401, 22.265], [8.626, 2.405, 22.459], [1.907, 2.406, 23.851], [3.053, 7.656, 24.28], [1.102, 6.112, 20.052], [6.522, 0.421, 11.124], [8.833, 4.121, 19.352], [8.517, 9.842, 14.98], [9.967, 2.826, 18.665], [2.826, 8.088, 16.65], [6.197, 6.271, 10.491], [9.048, 7.988, 16.772], [2.675, 5.943, 18.681], [7.601, 2.788, 18.713], [2.995, 3.898, 14.603], [0.64, 8.833, 16.68], [5.329, 1.688, 16.085], [0.659, 7.437, 18.164], [4.366, 7.96, 15.032], [5.056, 3.271, 13.893], [1.213, 0.245, 15.027], [3.114, 9.346, 13.996], [8.699, 0.866, 18.478], [4.904, 2.328, 18.593], [3.642, 3.726, 16.549], [10.623, 7.39, 13.224], [5.668, 7.293, 16.76], [6.658, 5.961, 12.974], [4.611, 7.471, 12.212], [8.669, 10.423, 12.394], [0.738, 7.87, 14.766], [5.602, 2.071, 12.248], [7.416, 4.239, 20.543]]}, "run_times": ["melt and quench of 2 cells with the learned potential PET-MAD, 64 runs (172 atoms): 1,989 to 6,439 s each on 4 vCPUs (AMD EPYC, Intel Xeon).", "r²SCAN relaxation, 128 runs (172 atoms): 423 to 2,079 s each on 16 vCPUs (AMD EPYC, Intel Xeon).", "HSE06 single point, 4 runs (172 atoms): 623 to 1,666 s each on 16 vCPUs (AMD EPYC, Intel Xeon)."]}